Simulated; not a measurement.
{"formula": "TeO2", "space_group": "C2/c", "property": "point defect", "of": {"defect": "Cr on Te's site"}, "method": {"name": "r²SCAN+rVV10 supercell at one k-point, searched from several starting structures in PBEsol, corrected for its size, and set against HSE06's band edges", "program": "VASP 6.6.1, with our DFT code for the band edges and the permittivity, and pydefect 0.10.1 for the correction", "known_error": "Twenty-nine levels of Ti to Cu, nearly all in tetrahedral semiconductors, were 0.2 eV from measured ones on average, but both in gaps of over 3.5 eV were 0.8 too high; formation energies were 0.5 eV off for Schottky and Frenkel pairs, nearly all in halides, and a like calculation of neutral oxygen vacancies was 0.8 eV off."}, "notes": ["Charges from +2 to −4 were calculated, in a supercell of 48 atoms whose images lie 9.5 Å apart. There, at one mean-value k-point, away from Γ, VASP relaxed 43 defect structures with PBEsol, and then, with r²SCAN+rVV10, the best at each charge that the defect held. A relaxation stops, often at its first step in the second functional, once it is predicted to gain under 4 meV more in the first or 8 meV in the second, and that gain is counted. One that runs out of steps may have up to 50 meV left. The size correction (after Kumagai and Oba) uses a static permittivity of 5 to 21 by axis.", "The remaining notes are on the crystal's structure and ground state.", "The gap in r²SCAN+rVV10 is typically 20 to 30% too narrow, by our tests."], "caution": "Some of these results are doubtful; see the notes after them.", "structure": {"cell": {"a": 7.236, "b": 4.925, "c": 5.256, "beta": 101}, "sites": [["Te", "4e", 0, 0.1785, 0.25], ["O", "8f", 0.1559, 0.0791, 0.6155]], "relaxed_in": "r²SCAN+rVV10", "starting_structure": "a calculated one from the Alexandria database"}, "values": {"host_band_gap_eV": 3.77, "stable_charges": [1, 0, -1, -3], "transition_levels": [{"charges": "+1/0", "above_valence_band_eV": 0.65, "below_conduction_band_eV": 3.12}, {"charges": "0/-1", "above_valence_band_eV": 1.54, "below_conduction_band_eV": 2.23}, {"charges": "-1/-3", "above_valence_band_eV": 3.46, "below_conduction_band_eV": 0.31}], "formation_energy_with_fermi_level_at_valence_band_top_eV": {"+2": 1.94, "+1": 1.93, "0": 2.58, "-1": 4.12, "-2": 8.02, "-3": 11.05, "-4": 15.17}, "formation_energy_with_fermi_level_in_mid_gap_eV": 2.24, "growth_for_these_energies": {"favours_the_defect": "most", "chemical_potentials_from_elements_at_0_K_eV": {"Cr": -3.79, "Te": 0.0}, "in_equilibrium_with": ["solid Cr₂TeO₆"]}, "unpaired_electrons": {"+1": 1, "0": 2, "-1": 3, "-3": 3}, "capture_of_a_carrier": {"charge_before": 0, "captures": "electron", "zero_phonon_line_eV": 2.23, "relaxation_energy_eV": 1.19, "mean_phonon_energy_meV": 65, "huang_rhys_factor": 18.3, "classical_barrier_to_nonradiative_capture_eV": 0.23, "emission_peak_if_radiative_eV": 1.04, "emission_width_at_300_K_eV": 0.71}}, "ground_state": {"method": "r²SCAN+rVV10", "program": "our DFT code", "energy_above_hull_meV_per_atom": 11, "magnetic_order": "none"}, "notes_on_the_results": {"notes": ["Aligned by the mean electrostatic potential, HSE06's valence-band top lies 0.49 eV below r²SCAN+rVV10's, and its conduction-band bottom 0.29 eV above r²SCAN+rVV10's, whose gap is 2.99 eV with the supercell's settings. These values leave out spin–orbit coupling, which narrows the ground state's gap by 0.05 eV. Unless it is said below, a deep level stays put while those edges move, so its depth changes by that edge's shift.", "The level (−1/−3) takes more than one electron at once (negative U), and there the charge −2 lies 0.43 eV higher.", "At a charge of +1, with one unpaired electron and 79% of the atoms' spin on one Cr, it has 4 O at 1.61 to 1.97 Å, where Te had 4 O at 1.92 to 2.09 Å, and lies 0.7 Å off the site, and one O atom has moved 0.9 Å towards the defect's site. At a charge of 0, with two unpaired electrons and 87% of the atoms' spin on one Cr, it has 5 O at 1.72 to 2.03 Å, where Te had 4 O at 1.92 to 2.09 Å, and lies 0.6 Å off the site, and one O atom has moved 0.8 Å off its site. At a charge of −1, with three unpaired electrons and 97% of the atoms' spin on one Cr, it has 5 O at 1.85 to 2.23 Å, where Te had 4 O at 1.92 to 2.09 Å, and lies 0.4 Å off the site. At a charge of −3, with three unpaired electrons and 95% of the atoms' spin on one Cr, it has 5 O at 1.84 to 2.09 Å, where Te had 4 O at 1.92 to 2.09 Å, and lies 0.7 Å off the site, and one O atom has moved 2.5 Å off its site.", "At a charge of +2 it or the atoms near it can rearrange, but the best such structure that was found misses being stable by 0.01 eV where it comes nearest: it has 5 O at 1.60 to 1.87 Å, where Te had 4 O at 1.92 to 2.09 Å, and lies 0.7 Å off the site, and one O atom has moved 0.9 Å towards the defect's site.", "At a charge of 0 the defect can capture an electron from the conduction-band bottom, which frees 2.23 eV. The atoms then move, by 3.9 amu^½ Å in mass-weighted distance, and give 1.19 eV to phonons, so the emission peaks at 1.04 eV. Of that relaxation, 0.32 eV is the correction for the cell's size, mostly for the ions' polarisation beyond it. The motion and its forces are only those within the cell. By the forces that set off that motion, the phonons' mean energy is 65 meV, and so the Huang–Rhys factor is 18. That makes the band 0.65 eV wide at half its height in the cold, and 0.71 eV at 300 K. The two states' parabolas cross 0.23 eV up, which is the classical barrier to capture without light. Any error in HSE06's gap passes into these energies. Stiff modes rule the phonons' mean energy, so the Huang–Rhys factor is a lower bound. This isn't the light of a transition within Cr's own d or f shells, which wasn't calculated. The electron is taken from its band's edge, though by this method it first traps itself in this crystal, by 0.29 eV, which would lower the zero-phonon line by as much. In our tests in GaN, this method's emission peaks were 0.15 to 0.9 eV too low.", "At a charge of −4 at least one starting structure didn't settle, or rearranged the whole cell, and is left out. Where Cr has a partly filled d or f shell, its levels are less sure, since r²SCAN misplaces such a shell.", "O₂ is taken as no richer than at 1000 K and 1 bar, and all else is at 0 K. With the Fermi level less than 0.09 eV below the conduction-band bottom its energy is below zero, so it would form until it had pushed the Fermi level back.", "The size correction reaches 2.8 eV, so the energy at a charge of −3 and −4 is less sure. By this method, the last electron at a charge of −3 is bound hardly more deeply, if at all, than one that traps itself in the perfect crystal, which gains 0.29 eV with its self-interaction avoided. So it may belong or pass to the host, and that charge may not be stable. Only the nearest neighbours are listed, so longer bonds may be left out. HSE06 often makes so wide a gap too narrow, by a few tenths of an eV or, in the widest, by over 2 eV, so levels may lie further from one edge or both than is given, and one just inside the true gap may be missed. The edges' error also passes into the formation energies of charged states, and of those with a shallow or localised carrier.", "The remaining notes are on the crystal's structure and ground state.", "The crystal lies 11 meV per atom above another structure of this formula, a measured one (COD 1530871) in space group P4_32_12, whose strongest bonds, judged by their lengths, form a three-dimensional network."]}, "run_times": {"this_property": ["Our DFT code, r²SCAN single point, 2 runs (6 atoms): 4 s (128 k-points) and 5 s (400 k-points) on 4 vCPUs (AMD EPYC).", "Our DFT code, r²SCAN single point with band energies, 3 runs (6 atoms, 128 k-points): from 5 s (bands at 58 k-points) to 10 s (bands at 180 k-points) on 4 vCPUs (AMD EPYC), summing to 20 s.", "Our DFT code, HSE06 single point with band energies (6 atoms, 75 k-points, bands at 4 k-points): 20 s on 16 vCPUs (AMD EPYC).", "Our DFT code, r²SCAN single point with band energies (6 atoms, 192 k-points, bands at 4 k-points): 8 s on 4 vCPUs (AMD EPYC).", "Our DFT code, r²SCAN DFPT Γ-point phonons, permittivity and Born charges with their ground state (6 atoms, 128 k-points, further k-points of its own for the field's response): 16 s on 16 vCPUs (AMD EPYC).", "pydefect, finite-size charge corrections, 48 runs: 2 to 3 s each on 4 vCPUs, summing to 1.9 min.", "Its runs, timed or not, include those on the perfect crystal, and any on an element, but not those behind its hull of competing phases."]}}